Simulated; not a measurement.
{"material": "Pt₃Sn(111) on TiO₂(101) (rutile structure)", "family": "metal films on oxides and halides", "design": {"metal": "Pt3Sn(111)", "substrate": "TiO2(101)"}, "interface": "Pt₃Sn(111) on TiO₂(101) (rutile structure)", "metal_structure": "L1₂", "model": "A clean film on a clean face, at 0 K. It is strained to a common cell with at least six of its atoms to a layer, and never to a smaller one or a multiple of that, even where the two lattices match, so it usually meets the face at many different sites. The work of adhesion is the work to part them, or twice the metal's surface energy if that is less. The contact angle follows from it by the Young–Dupré equation.", "method": "r²SCAN+rVV10 with PAW at 450 eV, in the DFT code. The learned potential PET-MAD searched for the face's reconstruction and the film's placing, and DFT relaxed the lowest that it found, with the ceramic's lower half held and the film's outer layers rigid. There is no dipole correction. Each material's crystal and surface energy, and an insulator's band edges, were calculated once beforehand, and aren't among this design's timed runs.", "check_against_measurements": {"summary": "The work of adhesion was compared with published wetting, mostly read at second hand (Harding 1970, Ogino 1973, Li 1992, Gladkikh 2015, and others). Nearly all is of liquid drops, whose works were divided by 0.78, the median ratio of the liquids' measured tensions to the calculated surface energies. On 46 pairs, changes were 0.73 J/m² off, against 0.84 for predicting none, but changes of substrate alone were no better than predicting none, and Fe, Co and Ni on silica came out about 1 J/m² too low. So the least change is supported only for a change of metal. A single contact angle, fitted to all pairs, does better, at 0.60. Pairs that reacted in the laboratory were left out, though some are allowed here, such as Ti on MgO. The angle was not scored, and the height and the barrier are unchecked. Three pairs that were found later, on Y₂O₃ and BaTiO₃, were missed by 0.4 to 0.6 J/m², and leave those figures nearly as they are. Only 16 of the listed crystals were compared, so the rest are unchecked, as are films of Sb, Bi and compounds.", "properties": {"work of adhesion": {"bar": "missed, with an error in a change of 0.73 J/m² where at most 0.45 was allowed, and 73% of signs right where 80% were needed", "least_change_taken_as_resolved": "0.8 J/m²"}}, "failed": {"a work of adhesion's change between two substrates": "an error in a change of 0.68 J/m², against a bar of 0.45 and 0.60 for predicting no change"}}, "known_limit": "The work to part is the strained film's, while the metal's surface energy is the unstrained one. The contact angle, the cap on the work of adhesion and any interface energy therefore mix the two, and may be biased where the strain changes the film's area by over 5%, as it does in this cell. The size of that bias wasn't calculated.", "warnings": ["A barrier below about 1 eV may be no barrier at all, since r²SCAN's Fermi level stops near its own conduction edge, which lies up to 0.8 eV below HSE06's.", "There is no Hubbard U, and no spin unless the metal is a magnet, so electrons that pass to the oxide's cations are poorly described.", "The film is perfectly ordered, and none of its elements is let gather at a face. Its contact angle is only formal."], "work_of_adhesion_J_per_m2": 0.87, "work_to_part_J_per_m2": 0.87, "work_to_part_before_sides_relax_J_per_m2": 1.19, "work_to_part_by_PET_MAD_J_per_m2": 0.49, "given_back_as_sides_relax_J_per_m2": {"film": 0.14, "ceramic": 0.17}, "contact_angle_degrees": 119, "metal_surface_energy_J_per_m2": 1.71, "ceramic_surface_energy_mean_of_both_faces_J_per_m2": 1.44, "first_layer_above_highest_ceramic_atom_angstrom": 2.19, "first_layer_to_nearest_ceramic_atom": {"Pt–O": {"least_angstrom": 2.19, "mean_angstrom": 2.52, "film_atoms": 6, "film_atoms_near_the_least": 4, "near_means_within_angstrom": 0.35}, "Pt–Ti": {"least_angstrom": 2.9, "mean_angstrom": 3.23, "film_atoms": 6, "film_atoms_near_the_least": 2, "near_means_within_angstrom": 0.35}, "Sn–O": {"least_angstrom": 3.47, "mean_angstrom": 3.47, "film_atoms": 2, "film_atoms_near_the_least": 2, "near_means_within_angstrom": 0.35}, "Sn–Ti": {"least_angstrom": 3.5, "mean_angstrom": 3.51, "film_atoms": 2, "film_atoms_near_the_least": 2, "near_means_within_angstrom": 0.35}}, "in_the_top_angstrom_of_a_cell_of_the_bare_face": "2 O and 2 Ti", "area_angstrom2": 50.0, "film_principal_strains": [-0.0386, -0.0667], "angle_as_laid_between_film_shortest_in_plane_bond_and_face_shortest_repeat_degrees": 30.7, "k_mesh": [5, 3, 1], "electron_barrier_with_HSE06_edges_eV": 0.54, "ceramic_HSE06_gap_on_its_mesh_eV": 3.39, "barrier_range_over_the_middle_atoms_eV": 0.43, "barrier_definition": "The bulk's HSE06 conduction edge, lined up on the electrostatic potential at the slab's middle atoms, less the slab's r²SCAN+rVV10 Fermi level. The range is the span of those atoms' line-ups. That span is between single sites of a thin, relaxed slab, and isn't the mean's error. In 173 test designs the innermost atoms alone moved the mean by at most about 0.25 eV.", "bulk_HSE06_and_r2SCAN_edges_seconds_on_16_CPUs": 7, "crystals": ["Pt₃Sn is indexed in Pm-3m, with a = 4.010 Å, as DFT relaxed it. It started from the Crystallography Open Database's entry 1523555, which PET-MAD relaxed first."], "structure_relaxed_by_PET_MAD": {"cell_angstrom": [[-5.452, 0.0, 0.0], [0.0, -9.167, 0.0], [0.0, 0.0, 29.612]], "elements": ["O", "O", "O", "O", "Ti", "Ti", "Ti", "Ti", "O", "O", "O", "O", "O", "O", "O", "O", "Ti", "Ti", "Ti", "Ti", "O", "O", "O", "O", "O", "O", "O", "O", "Ti", "Ti", "Ti", "Ti", "O", "O", "O", "O", "O", "O", "O", "O", "Ti", "Ti", "Ti", "Ti", "O", "O", "O", "O", "Pt", "Pt", "Pt", "Pt", "Pt", "Pt", "Sn", "Sn", "Pt", "Pt", "Pt", "Pt", "Pt", "Pt", "Sn", "Sn", "Pt", "Pt", "Pt", "Pt", "Pt", "Pt", "Sn", "Sn", "Pt", "Pt", "Pt", "Pt", "Pt", "Pt", "Sn", "Sn"], "positions_angstrom": [[-4.374, -1.323, 5.5], [-4.374, -5.907, 5.5], [-1.648, -0.968, 5.5], [-1.648, -5.552, 5.5], [-3.099, -4.825, 6.308], [-3.099, -0.242, 6.308], [-0.374, -2.05, 6.308], [-0.374, -6.633, 6.308], [-2.025, -3.198, 6.947], [-2.025, -7.781, 6.947], [-4.751, -3.677, 6.947], [-4.751, -8.261, 6.947], [-0.508, -1.374, 7.987], [-0.508, -5.957, 7.987], [-3.234, -0.918, 7.987], [-3.234, -5.501, 7.987], [-4.836, -4.426, 8.648], [-4.836, -9.01, 8.648], [-2.11, -2.449, 8.649], [-2.11, -7.032, 8.649], [-3.622, -3.189, 9.462], [-3.622, -7.772, 9.462], [-0.896, -3.686, 9.462], [-0.896, -8.27, 9.462], [-2.101, -1.426, 10.477], [-2.087, -5.971, 10.45], [-4.814, -0.905, 10.448], [-4.827, -5.449, 10.475], [-0.897, -4.665, 11.266], [-0.881, -0.171, 11.19], [-3.625, -2.206, 11.264], [-3.607, -6.704, 11.184], [-5.25, -3.161, 11.981], [-5.209, -7.797, 11.893], [-2.524, -3.715, 11.978], [-2.483, -8.244, 11.894], [-3.686, -1.381, 12.969], [-3.713, -6.001, 12.966], [-0.984, -0.871, 12.967], [-0.962, -5.493, 12.97], [-2.651, -4.499, 13.668], [-2.63, -8.977, 13.516], [-5.376, -2.378, 13.676], [-5.355, -7.065, 13.516], [-1.36, -3.263, 14.396], [-1.361, -7.837, 14.392], [-4.084, -3.612, 14.395], [-4.085, -8.2, 14.391], [-6.82, -8.009, 16.564], [-4.077, -12.601, 16.576], [-5.429, -10.283, 16.426], [-2.702, -14.88, 16.43], [-4.098, -7.986, 16.563], [-6.808, -12.562, 16.577], [-2.73, -10.303, 16.897], [-5.456, -14.87, 16.895], [-4.082, -7.993, 19.216], [-6.806, -12.582, 19.239], [-2.735, -10.273, 19.48], [-5.461, -5.695, 19.479], [-6.838, -8.003, 19.215], [-4.111, -12.582, 19.238], [-5.457, -10.281, 19.149], [-2.731, -5.692, 19.153], [-6.821, -9.413, 21.797], [-4.095, -13.997, 21.797], [-2.732, -7.122, 21.797], [-5.458, -11.705, 21.797], [-4.095, -9.413, 21.797], [-6.821, -13.997, 21.797], [-5.458, -7.122, 21.797], [-2.733, -11.705, 21.797], [-6.821, -6.358, 24.112], [-4.095, -10.941, 24.112], [-5.458, -8.649, 24.112], [-2.732, -13.233, 24.112], [-4.095, -6.358, 24.112], [-6.821, -10.941, 24.112], [-2.732, -8.649, 24.112], [-5.458, -13.233, 24.112]]}, "structure_relaxed_by_DFT": {"cell_angstrom": [[-5.452, 0.0, 0.0], [0.0, -9.167, 0.0], [0.0, 0.0, 29.612]], "elements": ["O", "O", "O", "O", "Ti", "Ti", "Ti", "Ti", "O", "O", "O", "O", "O", "O", "O", "O", "Ti", "Ti", "Ti", "Ti", "O", "O", "O", "O", "O", "O", "O", "O", "Ti", "Ti", "Ti", "Ti", "O", "O", "O", "O", "O", "O", "O", "O", "Ti", "Ti", "Ti", "Ti", "O", "O", "O", "O", "Pt", "Pt", "Pt", "Pt", "Pt", "Pt", "Sn", "Sn", "Pt", "Pt", "Pt", "Pt", "Pt", "Pt", "Sn", "Sn", "Pt", "Pt", "Pt", "Pt", "Pt", "Pt", "Sn", "Sn", "Pt", "Pt", "Pt", "Pt", "Pt", "Pt", "Sn", "Sn"], "positions_angstrom": [[-4.374, -1.323, 5.5], [-4.374, -5.907, 5.5], [-1.648, -0.968, 5.5], [-1.648, -5.552, 5.5], [-3.099, -4.825, 6.308], [-3.099, -0.242, 6.308], [-0.374, -2.05, 6.308], [-0.374, -6.633, 6.308], [-2.025, -3.198, 6.947], [-2.025, -7.781, 6.947], [-4.751, -3.677, 6.947], [-4.751, -8.261, 6.947], [-0.508, -1.374, 7.987], [-0.508, -5.957, 7.987], [-3.234, -0.918, 7.987], [-3.234, -5.501, 7.987], [-4.836, -4.426, 8.648], [-4.836, -9.01, 8.648], [-2.11, -2.449, 8.649], [-2.11, -7.032, 8.649], [-3.622, -3.189, 9.462], [-3.622, -7.772, 9.462], [-0.896, -3.686, 9.462], [-0.896, -8.27, 9.462], [-2.097, -1.423, 10.436], [-2.09, -5.975, 10.417], [-4.814, -0.896, 10.416], [-4.826, -5.45, 10.436], [-0.914, -4.657, 11.261], [-0.892, -0.161, 11.184], [-3.632, -2.22, 11.259], [-3.625, -6.709, 11.186], [-5.24, -3.169, 11.95], [-5.21, -7.786, 11.892], [-2.513, -3.7, 11.953], [-2.483, -8.25, 11.882], [-3.688, -1.371, 12.935], [-3.701, -5.979, 12.931], [-0.978, -0.888, 12.93], [-0.958, -5.496, 12.94], [-2.658, -4.501, 13.677], [-2.641, -8.993, 13.518], [-5.385, -2.372, 13.666], [-5.366, -7.046, 13.534], [-1.357, -3.269, 14.361], [-1.345, -7.858, 14.354], [-4.081, -3.588, 14.359], [-4.065, -8.18, 14.355], [-6.793, -7.979, 16.541], [-4.059, -12.57, 16.554], [-5.418, -10.258, 16.316], [-2.688, -14.859, 16.316], [-4.074, -7.963, 16.541], [-6.79, -12.545, 16.557], [-2.706, -10.278, 16.77], [-5.431, -14.843, 16.772], [-4.052, -8.005, 19.193], [-6.774, -12.591, 19.212], [-2.713, -10.28, 19.391], [-5.438, -5.7, 19.392], [-6.82, -8.015, 19.193], [-4.091, -12.594, 19.21], [-5.434, -10.291, 19.046], [-2.707, -5.699, 19.061], [-6.806, -9.455, 21.725], [-4.08, -14.038, 21.725], [-2.717, -7.163, 21.725], [-5.443, -11.746, 21.725], [-4.08, -9.455, 21.725], [-6.806, -14.038, 21.725], [-5.443, -7.163, 21.725], [-2.717, -11.746, 21.725], [-6.806, -6.399, 24.04], [-4.08, -10.982, 24.04], [-5.443, -8.691, 24.04], [-2.717, -13.274, 24.04], [-4.08, -6.399, 24.04], [-6.806, -10.982, 24.04], [-2.717, -8.691, 24.04], [-5.443, -13.274, 24.04]]}, "run_times": ["search of a film's placings with PET-MAD (80 atoms): 96 s on 16 vCPUs (AMD EPYC).", "r²SCAN+rVV10 relaxation of a slab, 5 runs (32 to 80 atoms): 55 to 216 s each on 16 vCPUs (AMD EPYC, Intel Xeon).", "r²SCAN+rVV10 levels of a slab (80 atoms): 53 s on 16 vCPUs (AMD EPYC)."]}